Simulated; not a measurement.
{"formula": "C2H7N", "space_group": "P2_1/c", "property": "refractive index and optical absorption", "method": {"name": "r²SCAN+rVV10 by independent particles, moved to HSE06's gap, without excitons, local fields, phonons or spin–orbit coupling", "program": "dft", "known_error": "In our tests on three crystals of molecules or rare-gas atoms the refractive index was 6 to 9% too high, partly because their relaxed cells are denser than the measured ones."}, "notes": ["The onsets rest on HSE06's gap, which is too narrow in such crystals, and leave out excitons, which lower a real edge and so take back much of that error, or reverse it. In our two tests, that gap lay 0.3 and 0.4 eV above the measured edge of absorption.", "The remaining notes are on the crystal's structure and ground state.", "In a crystal of molecules, the gap in r²SCAN+rVV10 was typically 35 to 45% narrower than by G₀W₀ in our tests."], "values": {"refractive_index_at_long_wavelengths": 1.56, "electronic_permittivity": 2.43, "refractive_index_at_589_nm": 1.57, "refractive_index_at_589_nm_by_polarisation": {"at 10° from c": 1.56, "along b": 1.57, "at 14° from a": 1.58}, "birefringence_at_long_wavelengths": 0.012, "birefringence_at_589_nm": 0.013, "abbe_number": 68, "onset_of_direct_absorption_at_1_per_μm_eV": 6.77, "onset_above_band_gap_eV": 0.01, "onset_of_direct_absorption_at_10_per_μm_eV": 7.25, "direct_absorption_at_589_nm_per_μm": 0, "efficiency_of_an_ideal_solar_cell_0.5_μm_thick_by_direct_absorption_percent": 0.0}, "structure": {"cell": {"a": 8.744, "b": 5.023, "c": 7.135, "beta": 114.27}, "sites": [["C", "4e", 0.1958, 0.1213, 0.2832], ["C", "4e", 0.2357, 0.6225, 0.6843], ["H", "4e", 0.0676, 0.1911, 0.1946], ["H", "4e", 0.1477, 0.7165, 0.1727], ["H", "4e", 0.2096, 0.0758, 0.4391], ["H", "4e", 0.2166, 0.5745, 0.5266], ["H", "4e", 0.2814, 0.2157, 0.7922], ["H", "4e", 0.4304, 0.7558, 0.9418], ["H", "4e", 0.4879, 0.5746, 0.7927], ["N", "4e", 0.4073, 0.7233, 0.7917]], "relaxed_in": "r²SCAN+rVV10", "starting_structure": "a measured one from the Crystallography Open Database"}, "ground_state": {"method": "r²SCAN+rVV10", "program": "dft", "energy_above_hull_meV_per_atom": 60, "magnetic_order": "none"}, "notes_on_the_results": {"notes": ["Every transition is moved up by 1.12 eV, which makes the least direct gap 6.77 eV, as in HSE06. That is also its band gap, to within 0.02 eV.", "The transition across r²SCAN+rVV10's least direct gap, at Γ, is weak: its Kane energy 2|p|²/m is 0.85 eV, as a mean over polarisations. The first transition at that point whose mean Kane energy is 1 eV or more lies 2.31 eV higher.", "Some polarisation reaches 1 per μm at 6.77 eV, and at 7.21 eV all of them do, a spread of 0.44 eV. The first polarisation lies along b and the last nearly perpendicular to the ab plane, 90° apart.", "Up to 14 eV, the mean ε₂, smoothed by 0.1 eV, has a peak of 4.0 at 13.5 eV.", "The remaining notes are on the crystal's structure and ground state.", "Its volume ends 11% smaller than in the measured structure from which it began. The calculation leaves out thermal and zero-point expansion."]}, "run_times": {"this_property": ["HSE06 single point with band energies (40 atoms, 24 k-points, bands at 5 k-points): 19 s on 16 vCPUs (AMD EPYC).", "r²SCAN+rVV10 single point with independent-particle optics (40 atoms, 72 k-points, 36-point k-mesh for the optics, 126 bands, k·p interpolation between the k-points): 20 s on 16 vCPUs (AMD EPYC).", "r²SCAN+rVV10 single point with independent-particle optics (40 atoms, 72 k-points, 1 k-point for the optics, 62 empty bands): 13 s on 16 vCPUs (AMD EPYC).", "Together these used 14 vCPU-minutes."]}}